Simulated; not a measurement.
{"formula": "BaSeO4", "space_group": "I4_1/a", "property": "elastic stiffness", "method": {"name": "r²SCAN, from the stresses under strains of about 1% with the atoms relaxed, at 0 K", "program": "dft", "known_error": "In our tests of r²SCAN on semiconductors and insulators without moments, the bulk modulus was typically 6% from the measured one (167 crystals), and the shear modulus 4%, mostly too high (57)."}, "notes": ["The constants are the independent ones, in Voigt's notation, with x along a and y in the plane of a and b.", "The first three moduli are a polycrystal's, as Hill's means of Reuss's and Voigt's bounds, and they give the sound speeds and the Debye temperature. The hydrostatic bulk modulus is a single crystal's, in the limit of zero pressure. The minimum conductivity is Cahill's estimate of what vibrations alone would carry in the same solid fully disordered, at high temperature, and isn't the crystal's.", "An elastically stable crystal can still have unstable vibrations.", "The remaining notes are on the crystal's structure and ground state.", "The gap in r²SCAN is typically 20 to 30% too narrow, by our tests."], "structure": {"origin_choice": 2, "cell": {"a": 5.418, "c": 12.989}, "sites": [["Ba", "4a", 0, 0.25, 0.125], ["Se", "4b", 0, 0.25, 0.625], ["O", "16f", 0.0879, 0.0135, 0.6956]], "relaxed_in": "r²SCAN", "starting_structure": "a calculated one from the Open Quantum Materials Database"}, "values": {"bulk_modulus_GPa": 66.3, "shear_modulus_GPa": 23.9, "young_modulus_GPa": 64.0, "poisson_ratio": 0.34, "elastically_stable": true, "elastic_constants_GPa": {"C11": 106, "C12": 49.5, "C13": 48.4, "C33": 93.3, "C44": 28.6, "C66": 24.2, "C16": -16.7}, "density_g_per_cm3": 4.88, "hydrostatic_bulk_modulus_GPa": 66.2, "bulk_modulus_bounds_GPa": [66.2, 66.5], "shear_modulus_bounds_GPa": [20.9, 26.9], "universal_anisotropy_index": 1.4, "bulk_over_shear_modulus": 2.78, "young_moduli_along_x_y_z_GPa": [50.9, 50.9, 63.2], "linear_compressibilities_along_x_y_z_per_TPa": [4.57, 4.57, 5.98], "longitudinal_sound_speed_km_per_s": 4.48, "transverse_sound_speed_km_per_s": 2.21, "mean_sound_speed_km_per_s": 2.48, "debye_temperature_K": 294, "minimum_lattice_thermal_conductivity_W_per_m_K": 0.78}, "ground_state": {"method": "r²SCAN", "program": "dft", "energy_above_hull_meV_per_atom": 23, "magnetic_order": "none"}, "notes_on_the_results": {"notes": ["The remaining notes are on the crystal's structure and ground state.", "The crystal lies 23 meV per atom above another structure of this formula, a measured one (COD 8102886) in space group Pnma."]}, "run_times": {"this_property": ["r²SCAN relaxation in a fixed cell for the elastic constants, 5 runs (12 atoms, 128 k-points): from 6 s (1 step) to 17 s (5 steps) on 16 vCPUs, summing to 63 s."]}}